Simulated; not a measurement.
{"formula": "HfZr3Co4", "space_group": "Pmmm", "property": "relaxed structure and formation energy", "method": {"name": "r²SCAN", "program": "dft", "known_error": "On magnetic metals in our tests, it missed measured formation enthalpies by 0.08 eV per atom and volumes by 2% on average. Its competing phases and elements may have used any of our builds. Put on one zero, their energies agreed within 0.13 meV per atom in nine of ten, but about one magnetic run in fifty ended in another state."}, "notes": ["A learned potential took the relaxation's first steps, and DFT finished it. No distortion of lower symmetry was looked for, except any that an order of spins or orbitals brings, so the crystal may be unstable against one.", "The values with spin–orbit coupling rest on a further run, with no atom moved and the spins started along c. All the others leave it out.", "The hull is built from a list of measured and predicted phases of these elements, in the same method. Most of those were relaxed by a learned potential and then loosely by DFT, which in a few left the potential's cell as it was.", "In our tests the cohesive energies of 22 transition metals missed by 0.4 eV per atom on average, and a compound carries its elements' errors in proportion.", "The states at the Fermi level are averaged over about 0.1 eV.", "A label such as Zr1 counts that element's sites, in the structure's order.", "The formation energy is relative to hcp Hf, ω-Zr (lower in r²SCAN than its usual form) and ferromagnetic fcc Co (lower in r²SCAN than its usual form).", "Our list of phases has no other structure of this formula, so none was compared.", "r²SCAN puts the magnetic metals Cr, Fe and Co too low in energy beside many of their compounds, so one that has been made can seem unstable, most of all where that element is among its competing phases. In our tests, the formation energies of CoSb, Co₂P, Zr₂Co, HfCo₂, FeGe, FeSi and Cr₃Si lay about 0.1 to 0.2 eV per atom above measured ones, but those of Pt's alloys with Cr or Fe (CrPt₃, FePt, FePt₃ and Fe₃Pt) lay about as far below.", "r²SCAN can give a metal moments that are too large, or that the real one lacks, and can choose the wrong order."], "structure": {"cell": {"a": 3.197, "b": 4.524, "c": 9.055}, "sites": [["Hf", "1a", 0, 0, 0], ["Zr", "1c", 0, 0, 0.5], ["Zr", "2r", 0, 0.5, 0.2488], ["Co", "1f", 0.5, 0.5, 0], ["Co", "1h", 0.5, 0.5, 0.5], ["Co", "2s", 0.5, 0, 0.2471]], "relaxed_in": "r²SCAN", "before_relaxation": {"source": "a calculated one from the Alexandria database", "space_group": "Pmmm", "cell": {"a": 3.155, "b": 4.497, "c": 9.039}, "sites": [["Hf", "1a", 0, 0, 0], ["Zr", "1c", 0, 0, 0.5], ["Zr", "2r", 0, 0.5, 0.2485], ["Co", "1f", 0.5, 0.5, 0], ["Co", "1h", 0.5, 0.5, 0.5], ["Co", "2s", 0.5, 0, 0.2422]]}}, "values": {"formation_energy_eV_per_atom": -0.34, "energy_above_hull_meV_per_atom": 2, "cohesive_energy_eV_per_atom": 5.63, "band_gap_eV": 0.0, "states_at_fermi_level_per_eV_per_atom": 0.5, "unenhanced_sommerfeld_coefficient_mJ_per_K2_per_mol_of_atoms": 1.18, "density_g_per_cm3": 8.72, "volume_Å3_per_atom": 16.37, "magnetic_order": "ferromagnetic", "kind_of_order_is_decided_in_this_method": true, "net_moment_μB_per_formula_unit": 3.93, "formation_energy_with_spin_orbit_eV_per_atom": -0.343, "band_gap_with_spin_orbit_eV": 0.0, "states_at_fermi_level_with_spin_orbit_per_eV_per_atom": 0.5, "dimensions_of_bonding": 3, "is_polar": false, "nearest_neighbours_Å": {"Hf–Co": 2.75, "Zr–Co": 2.76}, "neighbours": {"Hf": "8 Co (4 at 2.75 and 4 at 2.77 Å), 4 Zr at 3.19 Å and 2 Hf at 3.20 Å", "Zr1": "8 Co (4 at 2.77 and 4 at 2.79 Å) and 6 Zr (2 at 3.20 and 4 at 3.21 Å)", "Zr2": "8 Co (2 at 2.76, 4 at 2.77 and 2 at 2.78 Å), 2 Hf at 3.19 Å and 4 Zr (2 at 3.20 and 2 at 3.21 Å)", "Co1": "4 Zr at 2.76 Å, 4 Hf at 2.77 Å and 6 Co (4 at 3.18 and 2 at 3.20 Å)", "Co2": "8 Zr (4 at 2.77 and 4 at 2.78 Å) and 6 Co (2 at 3.20 and 4 at 3.22 Å)", "Co3": "2 Hf at 2.75 Å, 6 Zr (4 at 2.77 and 2 at 2.79 Å) and 6 Co (2 at 3.18, 2 at 3.20 and 2 at 3.22 Å)"}, "lowest_mixture_of_other_formulas": [{"formula": "ZrCo", "space_group": "Pm-3m", "share_of_atoms": 0.75, "formation_energy_eV_per_atom": -0.318, "structure_is_from": "the Materials Project"}, {"formula": "HfCo", "space_group": "Pm-3m", "share_of_atoms": 0.25, "formation_energy_eV_per_atom": -0.412, "structure_is_from": "the Materials Project"}], "energy_above_that_mixture_meV_per_atom": 2}, "run_times": {"relaxation_and_ground_state": ["The learned potential PET-OMat, first guess at the structure, which DFT may not use (8 atoms): 8 s on 4 vCPUs (AMD EPYC).", "r²SCAN single point, 10 runs (8 atoms): from 17 s (72 k-points, spin-polarised) to 33 s (288 k-points, spin-polarised, light settings) on 4 vCPUs (Intel Xeon), summing to 4.6 min.", "r²SCAN single point, 19 runs (spin-polarised): from 15 s (8 atoms, 640 k-points) to 58 s (16 atoms, 320 k-points) on 16 vCPUs (Intel Xeon), summing to 8.9 min.", "r²SCAN relaxation, 5 runs (spin-polarised): from 19 s (8 atoms, 288 k-points, 5 steps) to 91 s (16 atoms, 320 k-points, 5 steps) on 16 vCPUs (Intel Xeon), summing to 4.4 min.", "r²SCAN single point with band energies (8 atoms, 640 k-points, bands at 294 k-points, spin-polarised): 29 s on 16 vCPUs (Intel Xeon).", "r²SCAN single point with density of states (8 atoms, 180 k-points, 1,440-point k-mesh for the density of states, spin-polarised): 19 s on 16 vCPUs (Intel Xeon).", "r²SCAN+SOC single point with density of states (8 atoms, 180 k-points, 1,440-point k-mesh for the density of states): 95 s on 16 vCPUs (Intel Xeon).", "Together these used 4.5 vCPU-hours."]}}